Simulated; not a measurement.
{"formula": "Sr3Pd4Ge4", "space_group": "Immm", "property": "electric field gradients and quadrupole couplings", "method": {"name": "r²SCAN", "program": "our DFT code", "known_error": "In our tests on 74 crystals, 83 quadrupole couplings of various elements lay typically 10% from the measured ones, and within 25% four times in five, though small ones can be far off."}, "notes": ["The gradients are for atoms at rest. Vzz is the tensor's principal value of largest size. A coupling is the size of eQVzz/h, for the isotope's tabulated quadrupole moment Q (Stone, IAEA, INDC(NDS)-0833, 2021). A site's number counts its element's sites in the structure's order."], "caution": "Some of these results are doubtful; see the notes after them.", "values": {"sites": {"Sr1": {"Vzz_1e21_V_per_m2": -2.41, "asymmetry": 0.23, "isotope": "87Sr", "quadrupole_coupling_size_MHz": 17.8, "highest_NQR_line_MHz": 2.96}, "Sr2": {"Vzz_1e21_V_per_m2": 1.2, "asymmetry": 0.52, "isotope": "87Sr", "quadrupole_coupling_size_MHz": 8.83, "highest_NQR_line_MHz": 1.44}, "Pd1": {"Vzz_1e21_V_per_m2": 5.18, "asymmetry": 0.04, "isotope": "105Pd", "quadrupole_coupling_size_MHz": 82.6, "highest_NQR_line_MHz": 24.8}, "Pd2": {"Vzz_1e21_V_per_m2": 11.1, "asymmetry": 0.14, "isotope": "105Pd", "quadrupole_coupling_size_MHz": 177, "highest_NQR_line_MHz": 53.0}, "Ge1": {"Vzz_1e21_V_per_m2": -3.01, "asymmetry": 0.41, "Vzz_axis": "along a", "isotope": "73Ge", "quadrupole_coupling_size_MHz": 14.2, "highest_NQR_line_MHz": 2.34}, "Ge2": {"Vzz_1e21_V_per_m2": -1.5, "asymmetry": 0.99, "isotope": "73Ge", "quadrupole_coupling_size_MHz": 7.11, "highest_NQR_line_MHz": 1.09}}}, "structure": {"cell": {"a": 4.376, "b": 4.457, "c": 24.86}, "sites": [["Sr", "2a", 0, 0, 0], ["Sr", "4j", 0.5, 0, 0.1464], ["Pd", "4i", 0, 0, 0.2485], ["Pd", "4j", 0.5, 0, 0.4004], ["Ge", "4i", 0, 0, 0.4508], ["Ge", "4j", 0.5, 0, 0.2993]], "relaxed_in": "r²SCAN", "starting_structure": "a calculated one from the Open Quantum Materials Database"}, "ground_state": {"method": "r²SCAN", "program": "our DFT code", "energy_above_hull_meV_per_atom": 0, "magnetic_order": "none"}, "notes_on_the_results": {"notes": ["At Ge1, a coarser mesh of k-points changes the gradient by 5%.", "By Löwdin's projections, Ge1's p orbital along the axis of Vzz holds 1.02 electrons, and the two across it 0.98 each on average; Ge2's p orbital along the axis of Vzz holds 0.98 electrons, and the two across it 0.97 each on average. These counts move charge from anions to cations, so they compare only between sites with like neighbours, and to about 0.03 electron. In our tests an imbalance of under 0.2 electron followed the gradient poorly.", "The gradient at Pd1 and Pd2 is what is left of large parts that cancel. In our repeats of gradients over 0.3 × 10²¹ V/m² that passed our other checks, our DFT code's and VASP's sizes differed by over a quarter at 3 of 36 sites of Pd and 12 of 55 of Pt.", "At Sr1, Sr2, Pd1 and Pd2, a coarser mesh of k-points may change the gradient by up to a quarter, or by 0.04 × 10²¹ V/m² where it is small.", "Where the asymmetry is near 1, Vzz's sign and axis say little."]}, "run_times": {"this_property": ["Our DFT code, r²SCAN single point with electric field gradients, 2 runs (11 atoms): 14 s (400 k-points) and 18 s (800 k-points) on 16 vCPUs (AMD EPYC).", "Our DFT code, r²SCAN single point (11 atoms, 400 k-points): 17 s on 16 vCPUs (AMD EPYC).", "Together these used 13 vCPU-minutes."]}}